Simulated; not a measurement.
{"formula": "C18H13ClN2O2", "space_group": "P-1", "property": "effective masses", "method": {"name": "r²SCAN+rVV10 without spin–orbit coupling or phonons, as the bare bands' conductivity masses, averaged over each edge's carriers at 300 K", "program": "The DFT code and BoltzTraP2 26.3.1"}, "notes": ["A carrier's mass is the harmonic mean over directions.", "The distance to the next band is the least at one k-point, among the states within 0.1 eV of the edge.", "Coordinates of k are in the reciprocal axes of the conventional cell."], "caution": "Some of these results are doubtful; see the notes after them.", "values": {"electron_mass_mₑ": 2.7, "electron_masses_by_direction_mₑ": {"at 12° from [1−1−1]": 1.6, "at 10° from [11−1]": 3.1, "at 16° from [101]": 5.7}, "electron_density_of_states_mass_mₑ": 2.7, "effective_density_of_conduction_states_at_300_K_per_cm3": 1.1e+20, "conduction_bottom_at": "zone-boundary point k = (0, 0.5, 0.5)", "distance_to_the_next_conduction_band_eV": 0.11, "hole_mass_mₑ": 4.0, "hole_masses_by_direction_mₑ": {"at 7° from the normal to the ab plane": 2.2, "at 3° from [1−10]": 3.7, "at 6° from [110]": 25}, "hole_density_of_states_mass_mₑ": 5.3, "effective_density_of_valence_states_at_300_K_per_cm3": 3.1e+20, "valence_top_at": "near k = (−0.36, 0.21, 0.05)", "distance_to_the_next_valence_band_eV": 0.1}, "structure": {"cell": {"a": 8.578, "b": 9.059, "c": 9.286, "alpha": 80.34, "beta": 89.93, "gamma": 76.97}, "sites": [["C", "2i", 0.0202, 0.2317, 0.3468], ["C", "2i", 0.0431, 0.4845, 0.7222], ["C", "2i", 0.048, 0.3659, 0.2652], ["C", "2i", 0.1024, 0.6461, 0.0867], ["C", "2i", 0.1236, 0.227, 0.7706], ["C", "2i", 0.1133, 0.0889, 0.3276], ["C", "2i", 0.1487, 0.0708, 0.8237], ["C", "2i", 0.1695, 0.3595, 0.1611], ["C", "2i", 0.1972, 0.4938, 0.0729], ["C", "2i", 0.2139, 0.2851, 0.6582], ["C", "2i", 0.233, 0.0795, 0.2282], ["C", "2i", 0.264, 0.2136, 0.1433], ["C", "2i", 0.269, 0.9754, 0.7601], ["C", "2i", 0.3139, 0.4829, 0.9693], ["C", "2i", 0.3347, 0.1901, 0.595], ["C", "2i", 0.3603, 0.0337, 0.6489], ["C", "2i", 0.3844, 0.2081, 0.0396], ["C", "2i", 0.4084, 0.3395, 0.9531], ["H", "2i", 0.0739, 0.762, 0.5745], ["H", "2i", 0.0795, 0.0251, 0.9095], ["H", "2i", 0.0917, 0.9839, 0.3904], ["H", "2i", 0.2019, 0.5191, 0.5512], ["H", "2i", 0.2931, 0.8524, 0.7976], ["H", "2i", 0.3036, 0.9674, 0.2146], ["H", "2i", 0.3323, 0.5857, 0.8996], ["H", "2i", 0.4032, 0.2367, 0.5078], ["H", "2i", 0.4064, 0.6553, 0.5945], ["H", "2i", 0.4529, 0.9528, 0.6048], ["H", "2i", 0.4581, 0.0969, 0.0287], ["H", "2i", 0.4486, 0.454, 0.3235], ["H", "2i", 0.4998, 0.3329, 0.872], ["O", "2i", 0.1175, 0.7674, 0.017], ["O", "2i", 0.4711, 0.6391, 0.6845], ["N", "2i", 0.0191, 0.355, 0.8094], ["N", "2i", 0.1593, 0.4437, 0.6313], ["Cl", "2i", 0.2815, 0.6609, 0.3881]], "relaxed_in": "r²SCAN+rVV10", "starting_structure": "a measured one from the Crystallography Open Database"}, "ground_state": {"method": "r²SCAN+rVV10", "program": "dft", "energy_above_hull_meV_per_atom": 179, "magnetic_order": "none"}, "notes_on_the_results": {"notes": ["The remaining notes are on the crystal's structure and ground state.", "In our tests on crystals of molecules, so narrow a gap in r²SCAN+rVV10 was typically 25 to 40% narrower than HSE06's, which may itself be too narrow."], "on_the_method": {"known_error": "We have no test on crystals of molecules or on bands as narrow as its holes', whose masses depend strongly on the functional, and whose real carriers often hop as small polarons."}}, "run_times": {"this_property": ["r²SCAN+rVV10 single point with band energies, 6 runs (72 atoms, 18 k-points): from 9 s (bands at 1 k-point) to 2.1 min (bands at 320 k-points) on 16 vCPUs, summing to 5.5 min.", "BoltzTraP2, band interpolation and Boltzmann transport (72 atoms, 5 bands, 517 irreducible k-points): 5 s on 4 vCPUs (AMD EPYC).", "Together these used 88 vCPU-minutes."]}}